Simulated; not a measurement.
{"formula": "BaBiSe2F", "space_group": "P4/nmm", "property": "point defect", "of": {"defect": "F vacancy"}, "method": {"name": "DD-RSH-CAM supercell at one k-point, with the atoms held where r²SCAN+rVV10 left them after a search in PBEsol, and corrected for its size", "program": "VASP 6.6.1, with our DFT code for the band gap and the permittivities, and pydefect 0.10.1 for the correction", "known_error": "Seven anion vacancies' levels were 0.2 eV from measured ones on average."}, "notes": ["Charges from +1 to −1 were calculated, in a supercell of 50 atoms whose images lie 9.5 Å apart. There, at one mean-value k-point, away from Γ, VASP relaxed five defect structures with PBEsol, and then, with r²SCAN+rVV10, the best at each charge that the defect held. A relaxation stops, often at its first step in the second functional, once it is predicted to gain under 4 meV more in the first or 8 meV in the second, and that gain is counted. One that runs out of steps may have up to 50 meV left. The size correction (after Kumagai and Oba) uses a static permittivity taken as 18 to over 200 by axis. In our DFT code's perturbation theory with r²SCAN a polar vibration is imaginary, at 78i cm⁻¹, so the crystal has no static permittivity of its own, and that vibration is taken as real and very soft.", "A shallow level's depth isn't the hybrid's own, since the model takes its mass and permittivity from the study in r²SCAN. In our tests on seven alkali halides, DD-RSH-CAM's gap was within 0.45 eV of the measured one in five, and 0.8 and 1.3 eV too wide in the two fluorides. So this gap may be too wide, and levels may lie nearer one edge or both than is given.", "The remaining notes are on the crystal's structure and ground state.", "The ground state's two gaps alone don't show whether spin–orbit coupling has inverted the bands.", "Without spin–orbit coupling, the gap in r²SCAN+rVV10 of a compound of Pb, Bi or Po can be far wider than the real one, as it is in PbTe and Bi₂Te₃.", "With spin–orbit coupling a gap in r²SCAN+rVV10 is usually too narrow, unless the bands are inverted, so it needn't be nearer the real one than the gap without."], "caution": "Some of these results are doubtful; see the notes after them.", "values": {"host_band_gap_eV": 0.99, "stable_charges": [1, 0], "transition_levels": [{"charges": "+1/0", "above_valence_band_eV": 0.99, "below_conduction_band_eV": 0.0, "kind": "shallow donor"}]}, "structure": {"origin_choice": 2, "cell": {"a": 4.263, "c": 14.737}, "sites": [["Ba", "2c", 0.25, 0.25, 0.1048], ["Bi", "2c", 0.25, 0.25, 0.6254], ["Se", "2c", 0.25, 0.25, 0.3952], ["Se", "2c", 0.25, 0.25, 0.8023], ["F", "2a", 0.75, 0.25, 0]], "relaxed_in": "r²SCAN+rVV10", "starting_structure": "a calculated one, made by putting other elements into a structure from the Materials Project or the Crystallography Open Database and relaxing it with the learned potential PET-OMat"}, "ground_state": {"method": "r²SCAN+rVV10", "program": "our DFT code", "energy_above_hull_meV_per_atom": 26, "magnetic_order": "none"}, "notes_on_the_results": {"notes": ["By its imaginary polar vibration the perfect crystal would distort at 0 K, and these numbers are for the undistorted form.", "VASP then ran DD-RSH-CAM on two of the defect's structures and on the perfect cell, with the atoms held. Those are the states that were stable in r²SCAN or might become so, and the hybrid hasn't tested any other charge. The valence-band top is the perfect cell's highest level, moved by r²SCAN's step from its k-point to the true top, and the gap of 1.0 eV is DD-RSH-CAM's by our DFT code. These values leave out spin–orbit coupling, which narrows the ground state's gap by 0.46 eV. DD-RSH-CAM's share of exact exchange falls from 100% at short range to 8% at long range, which is the inverse of the crystal's electronic permittivity, and is half way between at 0.4 Å.", "As the Fermi level rises through the gap, the defect's charge goes from +1 to 0. (+1/0) is shallow: no deeper state of its electron was found, and a hydrogen-like model with a calculated band mass of 0.21 free-electron masses binds it by under 0.01 eV. No negative state was found to be stable in the gap.", "Counting from the valence-band top, the study from r²SCAN+rVV10's energies, in HSE06's gap of 1.0 eV, has (+1/0) shallow, under 0.01 eV from the conduction-band bottom by a hydrogen-like model.", "At a charge of +1, its 4 nearest Ba (at first 2.63 Å away) move about 0.15 Å outwards, and its 4 nearest F (at first 3.01 Å away) move about 0.2 Å inwards.", "In DD-RSH-CAM some of the charge is in a band at a charge of 0, so that state is left out.", "These further numbers aren't settled. A state at a charge of 0 isn't counted, since some of the charge is in a band. If it is counted, then by DD-RSH-CAM's own states, at +1 and 0, (+1/0) lies 0.45 eV inside the conduction band. The energy of so spread an electron depends on the cell. At its one k-point, the perfect crystal's lowest empty level lies 0.55 eV above the conduction-band bottom, and the electron gains up to 0.13 eV by exchange with itself."]}, "run_times": {"this_property": ["Our DFT code, r²SCAN DFPT permittivity and Born charges with their ground state (10 atoms, 100 k-points, 588-point k-mesh for the density and further k-points of its own for the field's response): 60 s on 16 vCPUs (AMD EPYC).", "Our DFT code, RPA@r²SCAN dielectric matrix at one q-point with its ground state (10 atoms, 4 k-points, 1,117 empty bands, 150 eV screening cutoff): 58 s on 16 vCPUs (Intel Xeon).", "Our DFT code, DD-RSH-CAM single point (10 atoms, 98 k-points): 4.8 min on 16 vCPUs (Intel Xeon).", "Our DFT code, DD-RSH-CAM's screened stand-in single point with band energies (10 atoms, 98 k-points, bands at 1 k-point): 2.4 min on 16 vCPUs (Intel Xeon).", "Our DFT code, r²SCAN single point, 2 runs (10 atoms): 9 s (32 k-points) and 13 s (144 k-points) on 4 vCPUs (AMD EPYC).", "Our DFT code, r²SCAN single point with band energies (10 atoms, 100 k-points, bands at 78 k-points): 11 s on 16 vCPUs (AMD EPYC).", "Our DFT code, r²SCAN single point with band energies, 5 runs (10 atoms, 100 k-points): from 10 s (bands at 10 k-points) to 14 s (bands at 17 k-points) on 4 vCPUs (AMD EPYC), summing to 62 s.", "Our DFT code, HSE06 single point with band energies (10 atoms, 98 k-points, bands at 1 k-point): 2.1 min on 16 vCPUs (AMD EPYC).", "Our DFT code, r²SCAN single point with band energies (10 atoms, 98 k-points, bands at 4 k-points): 9 s on 4 vCPUs (Intel Xeon).", "Our DFT code, r²SCAN DFPT Γ-point phonons, permittivity and Born charges with their ground state (10 atoms, 100 k-points, 588-point k-mesh for the density and further k-points of its own for the field's response): 81 s on 16 vCPUs (AMD EPYC).", "pydefect, finite-size charge corrections, 5 runs: 3 s each on 4 vCPUs (AMD EPYC), summing to 15 s.", "Its runs, timed or not, include those on the perfect crystal, and the semilocal search for the defect's structures."]}}